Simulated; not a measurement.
{"formula": "Ti6Mo2Zn", "space_group": "C2/m", "property": "orbital make-up of the electronic states", "method": {"name": "r²SCAN, with Löwdin's projections of the states", "program": "our DFT code", "known_error": "In our tests on 61 crystals, our DFT code and VASP agreed within 0.05 eV on a centre and 1 point on a share nine times in ten, but another choice of orbitals often changes a share by 10 to 60% of itself, and typically moves a centre by 0.1 eV, or by 0.3 for an early metal's d and 0.7 for a metal's p."}, "notes": ["Our DFT code projects the states on free atoms' orbitals, made orthogonal by Löwdin's method, and our own script averages over energy, so counts and shares are approximate.", "A shell's centre is the mean energy of the middle 80% of its filled states, over all its element's atoms, and its marks are the means around their 10% and 90% points. Its count includes its share of the bonds, so a formally empty shell has one too.", "In our tests against measurement (in arXiv:1505.05245 and arXiv:2007.11150), r²SCAN put the d states of Zn and Cd 1.6 to 3.2 eV too high.", "Energies are from the Fermi level, and states are counted down to −17 eV. A shell may have gaps between its marks, so its centre is a mean and needn't be a level. Weight in a distant band can pull a mark far out, and the centre too.", "Densities of states are of both spins, and are converged to about 5%, except beside narrow peaks and in dips. Those at the Fermi level are averaged over about 0.1 eV, so beside a steep edge they take in its tail.", "The rest of the states lies in shells that aren't named, such as most elements' outer s, or in no orbital, as between the atoms. Most metals' empty p shells aren't projected on, so their neighbours' counts and shares take in part of that weight.", "The remaining notes are on the crystal's structure and ground state.", "r²SCAN can give a metal moments that are too large, or that the real one lacks, and can choose the wrong order."], "values": {"filled_shells": {"Ti 3d": {"electrons_per_atom": 2.9, "centre_eV": -1.32, "lower_mark_eV": -3.0, "upper_mark_eV": -0.3}, "Mo 4d": {"electrons_per_atom": 5.6, "centre_eV": -1.9, "lower_mark_eV": -3.2, "upper_mark_eV": -0.7}, "Zn 3d": {"electrons_per_atom": 9.9, "centre_eV": -7.08, "lower_mark_eV": -7.1, "upper_mark_eV": -7.0}}, "states_at_the_fermi_level_per_eV_per_atom": 0.86, "mean_states_per_eV_per_atom_in_ranges_from_the_fermi_level": {"−1.5 to 0 eV": 1.3, "−0.3 to 0 eV": 1.01, "0 to 0.3 eV": 0.92, "0 to 1.5 eV": 0.95}, "shares_at_the_fermi_level_percent": {"Ti 3d": 71, "Mo 4d": 12, "the rest": 17}, "states_at_the_fermi_level_per_eV_per_atom_of_its_element": {"Ti 3d": 0.92, "Mo 4d": 0.47, "Zn 3d": 0.022}}, "structure": {"cell": {"a": 9.77, "b": 4.431, "c": 8.342, "beta": 125.5}, "sites": [["Ti", "4i", 0.0149, 0, 0.34], ["Ti", "4i", 0.3262, 0, 0.1148], ["Ti", "4i", 0.3236, 0, 0.7611], ["Mo", "4i", 0.3451, 0, 0.4505], ["Zn", "2a", 0, 0, 0]], "relaxed_in": "r²SCAN", "starting_structure": "a calculated one from the Alexandria database"}, "ground_state": {"method": "r²SCAN", "program": "our DFT code", "energy_above_hull_meV_per_atom": 27, "magnetic_order": "ferromagnetic"}, "notes_on_the_results": {"notes": ["Within 1.5 eV of the Fermi level the density of states, per eV and atom and averaged over about 0.1 eV, is highest (1.66) at −1.05 eV. It stays above half of that from −1.78 to +0.28 eV, which reaches beyond those 1.5 eV. Within 1.5 eV of the Fermi level it is lowest (0.67) at +0.40 eV."]}, "run_times": {"this_property": ["Our DFT code, r²SCAN single point with density of states (9 atoms, 9×9×9 k-mesh, 17×17×17 k-mesh for the density of states, spin-polarised): 3.0 min on 16 vCPUs (AMD EPYC)."]}}